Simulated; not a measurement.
{"fragment": "CH3C(N)CO", "formula": "C3H3NO", "face": "Cu(111)", "about": "Part of a network of reactions for the thermal atomic layer deposition of Cu on itself. The slab was cut from the crystal at rev-vdW-DF2's lattice (a = 3.608 Å), and is 6.2 Å thick, with its lowest 50% of atoms held. In rev-vdW-DF2's tests of this slab with Cl, CO and an adatom, a finer k-mesh than the energies' moved an energy of adsorption by up to 0.02 eV (1.4%), a wider cell (where the site was the same) by 0.03 eV (2.2%), and more held layers by 0.04 eV (3.0%), where the percentages are of those energies' mean size.", "method": "Plane-wave PAW DFT. rev-vdW-DF2 made the structures and vibrations, from starts that learned potentials proposed, and r²SCAN+rVV10, optB88-vdW and RPBE are single points on those structures. optB88-vdW is close kin to rev-vdW-DF2, so their agreement shows little, and RPBE has no dispersion, so it binds large fragments too weakly. A star marks what is adsorbed. Each fragment is alone in its cell on a clean face, where a film that grows is crowded and rough. Energies are electronic, with no zero-point energy unless they say so. The slab is Cu64, with its lowest 32 atoms held, in a cell of 0.90 nm² by 25 Å, with a dipole correction. Its k-mesh is 2×2 shifted for structures and 4×4 shifted for energies, which are extrapolated from a Gaussian smearing of 0.2 eV. Each energy had a search for lower electronic states. rev-vdW-DF2's also tested for a magnet, and the other methods have spin only where it found one. Free molecules and solids were relaxed in rev-vdW-DF2 too, in cells and meshes of their own, and each method has one cutoff for them and the slab. Atoms count as bonded within 1.22 times the sum of their covalent radii plus 0.1 Å, and hollows of different stacking aren't told apart. Wavenumbers are with the slab held still, so by the reduced mass the stretch of a bond to one of its atoms is too low, by up to about half where that atom is much the lighter.", "search": "The learned potential PET-MAD relaxed 112 starts, which were made by docking it at random sites. It then tried 96 changes to the lowest. Another learned potential relaxed 144 more starts. DFT relaxed 4 of the proposed structures.", "known_errors": ["Against 9 binding energies of H, O and small molecules on Ru, Rh and Ir, derived from measurements, the mean absolute error was 0.33 eV (29% of the mean size) in rev-vdW-DF2, 0.49 (43%) in r²SCAN+rVV10, 0.33 (29%) in optB88-vdW and 0.29 (25%) in RPBE. In rev-vdW-DF2, all of them were too strong. RPBE's error is mostly that of NH₃ and two alkanes, which it binds too weakly or not at all. In rev-vdW-DF2, 7 differences between them of over 0.2 eV (0.61 on average) were 25% off, and 100% had the right sign. So rev-vdW-DF2 missed our pass mark (0.2 eV and 25%, with differences under 50% off and 85% right in sign). Trends between faces are barely tested. No measured case had a halogen, a precursor or a large ligand, or was on Mo or a compound.", "A random 75 early fragments were searched again, about three times as hard and from another seed. In rev-vdW-DF2 that found a state over 0.1 eV lower (3% of a mean formation energy) in 6 of them, by at most 0.8 eV. The larger ones among them had had about 50 to 65 starts on PET-MAD, where later ones have 112."], "first_starts_that_became_something_else_on_PET-MAD": {"CH3CN* + CO*": 1}, "formation_energy_eV": {"reaction": "3 CH4(g) + NH3(g) + H2O(g) → CH3C(N)CO* + 7 H2(g)", "rev-vdW-DF2": 5.04, "r²SCAN+rVV10": 5.36, "optB88-vdW": 4.9, "RPBE": 6.46, "range": "1.56 eV, 29% of their mean size (0.46 eV without RPBE)", "signs": "agree"}, "in_rev-vdW-DF2": {"bonded": "C to 1 Cu (×2); N to 3 Cu", "bonds_to_the_slab_Å": {"C5–Cu(s)": [2.35], "N6–Cu(s)": [1.94, 1.95, 2.06], "C7–Cu(s)": [2.01]}, "own_bonds_Å": {"C1–H2": 1.1, "C1–H3": 1.1, "C1–H4": 1.1, "C1–C5": 1.5, "C5–N6": 1.3, "C5–C7": 1.55, "C7–O8": 1.2}, "bader_charge_e": -0.75, "bader_charges_e": {"C1": 0.03, "H2": 0.04, "H3": 0.03, "H4": 0.05, "C5": 0.58, "N6": -1.21, "C7": 0.8, "O8": -1.07}, "work_function_eV": {"clean": 5.02, "with_it": 4.81}, "d_band_centre_of_the_bonded_atoms_when_clean_eV": -2.44, "largest_move_of_a_slab_atom_Å": 0.17, "wavenumbers_cm-1": "42 60 105 125 214 236 251 281 350 498 564 582 708 932 979 1079 1336 1402 1406 1466 1681 2941 3002 3043", "poses_and_their_eV_above_it_on_the_structures_mesh": [["C to 1 Cu (×2); N to 3 Cu", 0.0], ["C to 1 Cu (×2); N to 3 Cu", 0.04], ["N to 3 Cu; C to 1 Cu", 0.05]], "structure_Å": "C1 0.00 0.00 3.32; H2 -1.00 0.43 3.48; H3 0.74 0.79 3.18; H4 0.25 -0.57 4.23; C5 0.00 -0.93 2.15; N6 0.95 -1.02 1.27; C7 -1.21 -1.89 2.03; O8 -1.85 -2.22 2.99; Cu(s) -0.38 -0.11 -0.02; Cu(s) 0.97 -2.49 -0.01; Cu(s) 2.28 -0.14 0.15; Cu(s) -1.63 -2.42 0.14"}, "run_times": ["a search for a fragment's poses with the learned potential PET-MAD (72 atoms): 557 s on 16 vCPUs (Intel Xeon).", "relaxations with a learned potential, and not DFT (72 atoms): 34 s on one shared H100.", "rev-vdW-DF2 relaxation of a slab, 5 runs (64 to 72 atoms): 33 to 763 s each on 16 vCPUs (AMD EPYC, Intel Xeon).", "rev-vdW-DF2 single point on a slab, with a search for lower electronic states, 3 runs (64 to 72 atoms): 22 to 346 s each on 16 vCPUs (AMD EPYC).", "r²SCAN+rVV10 single point on a slab, with a search for lower electronic states, 2 runs (64 to 72 atoms): 210 to 297 s each on 16 vCPUs (AMD EPYC).", "optB88-vdW single point on a slab, with a search for lower electronic states, 2 runs (64 to 72 atoms): 73 to 81 s each on 16 vCPUs (AMD EPYC, Intel Xeon).", "RPBE single point on a slab, with a search for lower electronic states, 2 runs (64 to 72 atoms): 50 to 101 s each on 16 vCPUs (AMD EPYC, Intel Xeon).", "rev-vdW-DF2 force constants of an adsorbate by finite differences in the DFT code, 2 runs (72 atoms): 323 to 476 s each on 16 vCPUs (AMD EPYC, Intel Xeon)."]}